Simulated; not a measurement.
{"formula": "YIn2F4", "space_group": "I4/mmm", "property": "relaxed structure and formation energy", "method": {"name": "r²SCAN", "program": "dft", "known_error": "On oxides and halides in our tests, it missed measured formation enthalpies by 0.07 eV per atom and volumes by 1% on average. Its competing phases and elements may have used any of our builds. Put on one zero, their energies agreed within 0.13 meV per atom in nine of ten, but about one magnetic run in fifty ended in another state."}, "notes": ["The hull is built from a list of measured and predicted phases of these elements, in the same method. Most of those were relaxed by a learned potential and then loosely by DFT, which in a few left the potential's cell as it was.", "In our tests the cohesive energies of 22 transition metals missed by 0.4 eV per atom on average, and a compound carries its elements' errors in proportion.", "The states at the Fermi level are averaged over about 0.1 eV.", "A label such as F1 counts that element's sites, in the structure's order.", "The formation energy is relative to hcp Y (ferromagnetic in r²SCAN, unlike the real metal; the moments lower that metal by about 40 meV per Y atom), tetragonal In and F₂ molecules.", "Our list of phases has no other structure of this formula, so none was compared."], "structure": {"cell": {"a": 4.342, "c": 17.954}, "sites": [["Y", "2a", 0, 0, 0], ["In", "4e", 0, 0, 0.2417], ["F", "4c", 0, 0.5, 0], ["F", "4e", 0, 0, 0.1208]], "relaxed_in": "r²SCAN", "before_relaxation": {"source": "a calculated one from the Alexandria database", "space_group": "I4/mmm", "cell": {"a": 4.388, "c": 17.791}, "sites": [["Y", "2a", 0, 0, 0], ["In", "4e", 0, 0, 0.2461], ["F", "4c", 0, 0.5, 0], ["F", "4e", 0, 0, 0.1222]]}}, "values": {"formation_energy_eV_per_atom": -2.968, "energy_above_hull_meV_per_atom": 130, "cohesive_energy_eV_per_atom": 4.74, "band_gap_eV": 0.0, "states_at_fermi_level_per_eV_per_atom": 0.11, "unenhanced_sommerfeld_coefficient_mJ_per_K2_per_mol_of_atoms": 0.27, "density_g_per_cm3": 3.87, "volume_Å3_per_atom": 24.17, "magnetic_order": "none", "dimensions_of_bonding": 3, "is_polar": false, "nearest_neighbours_Å": {"In–F": 2.17, "Y–F": 2.17}, "neighbours": {"Y": "6 F at 2.17 Å [YF₆ octahedron]", "In": "1 F at 2.17 Å and 4 In at 3.08 Å", "F1": "2 Y at 2.17 Å (180° apart)", "F2": "1 Y at 2.17 Å and 1 In at 2.17 Å"}, "lowest_mixture_of_other_formulas": [{"formula": "YF3", "space_group": "Pnma", "share_of_atoms": 0.571, "formation_energy_eV_per_atom": -4.486, "structure_is_from": "the Materials Project"}, {"formula": "InF2", "space_group": "C2/c", "share_of_atoms": 0.214, "formation_energy_eV_per_atom": -2.498, "structure_is_from": "Alexandria"}, {"formula": "In", "share_of_atoms": 0.214}], "energy_above_that_mixture_meV_per_atom": 130}, "notes_on_the_results": {"notes": ["DFT reaches this structure both by itself and after a learned potential has taken the relaxation's first steps. No distortion of lower symmetry was looked for, except any that an order of spins or orbitals brings, so the crystal may be unstable against one.", "Through its 6 F, Y shares corners with 4 Y (Y–F–Y 180°). That count leaves out In.", "No lower state came from starting with parallel spins."]}, "run_times": {"relaxation_and_ground_state": ["The learned potential PET-MAD, first guess at the structure, which DFT may not use (7 atoms): 11 s on 4 vCPUs (Intel Xeon).", "r²SCAN single point, 6 runs (7 atoms): from 5 s (100 k-points, spin-polarised, light settings) to 12 s (512 k-points) on 4 vCPUs, summing to 48 s.", "r²SCAN relaxation, 2 runs (7 atoms): 11 s (100 k-points, 5 steps) and 14 s (243 k-points, 6 steps) on 4 vCPUs.", "r²SCAN single point with band energies (7 atoms, 243 k-points, bands at 127 k-points): 12 s on 4 vCPUs (AMD EPYC).", "Together these used 6.4 vCPU-minutes."]}}